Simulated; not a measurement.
{"step": "CuH* → Cu* + H*", "face": "Cu(111)", "about": "Part of a network of reactions for the thermal atomic layer deposition of Cu on itself. The slab was cut from the crystal at rev-vdW-DF2's lattice (a = 3.608 Å), and is 6.2 Å thick, with its lowest 50% of atoms held. In rev-vdW-DF2's tests of this slab with Cl, CO and an adatom, a finer k-mesh than the energies' moved an energy of adsorption by up to 0.02 eV (1.4%), a wider cell (where the site was the same) by 0.03 eV (2.2%), and more held layers by 0.04 eV (3.0%), where the percentages are of those energies' mean size.", "method": "Plane-wave PAW DFT in our DFT code. rev-vdW-DF2 made the structures and vibrations, from starts that learned potentials proposed, and r²SCAN+rVV10, optB88-vdW and RPBE are single points on those structures. optB88-vdW is close kin to rev-vdW-DF2, so their agreement shows little, and RPBE has no dispersion, so it binds large fragments too weakly. A star marks what is adsorbed. Each fragment is alone in its cell on a clean face, where a film that grows is crowded and rough. Energies are electronic, with no zero-point energy unless they say so. The slab is Cu64, with its lowest 32 atoms held, in a cell of 0.90 nm² by 20 Å, with a dipole correction. Its k-mesh is 2×2 shifted for structures and 4×4 shifted for energies, which are extrapolated from a Gaussian smearing of 0.2 eV. Each energy had a search for lower electronic states. rev-vdW-DF2's also tested for a magnet, and the other methods have spin only where it found one. Wavenumbers are with the slab held still, so by the reduced mass the stretch of a bond to one of its atoms is too low, by up to about half where that atom is much the lighter. Reactants and products are each at their lowest found, and apart, from runs that aren't among those timed here. Atoms count as bonded within 1.22 times the sum of their covalent radii plus 0.1 Å, and hollows of different stacking aren't told apart.", "search": "The learned potential PET-MAD began 18 scans and 40 guesses with the bonds half made, and refined the lowest, which it also tried at 24 other places. Another learned potential climbed from 32 copies of the lowest tops. DFT tried 3 of the lowest paths, and a lower one may exist. Moves between sites and conformers are taken to be faster than the step. One calculator jumped between all these structures, which is the likely cause of any warning on its trajectory's energy.", "known_errors": ["Against 15 barriers of small molecules on Ru, Rh, Ir and NiAl, derived from measurements (three are those of functionals that match molecular beams, one of them RPBE), the mean absolute error was 0.41 eV (46% of the mean size) in rev-vdW-DF2, 0.50 (55%) in r²SCAN+rVV10, 0.35 (39%) in optB88-vdW and 0.16 (18%) in RPBE. On average rev-vdW-DF2 put the 7 from the gas 0.56 eV (77%) too low, the 5 splittings on the surface 0.29 eV (31%) too low and the 3 recombinations 0.28 eV (22%) too high. In rev-vdW-DF2, 29 differences between them of over 0.2 eV (0.87 on average) were 58% off, and 86% had the right sign. So rev-vdW-DF2 missed our pass mark (0.2 eV and 25%, with differences under 50% off and 85% right in sign). RPBE met it. Trends between faces are barely tested. No measured case had a halogen, a precursor or a large ligand, or was on Mo or a silicide.", "In all 26 whole reactions that were checked against tabulated enthalpies (of metal halides, carbonyls and RuO₄), all four methods put the way from the gaseous precursor to the film too far uphill, by a mean 1.6 to 1.9 eV a molecule (47% to 57% of the mean size). Their spread doesn't show this error, and how it's shared among the steps is unknown.", "A random 162 steps were searched again on PET-MAD alone, about three times as hard and from another seed. In rev-vdW-DF2 its top was over 0.1 eV lower (about 14% of a typical barrier) in 24, and that much higher in 11. Only 10 of the lower ones were converged saddles that lead to the products, and those were at most 0.5 eV lower.", "As a test of the program alone, VASP made r²SCAN+rVV10 single points on the same structures for 1099 steps of smaller fragments without spin. Its barriers differed from our DFT code's by a mean 0.004 eV (0.6% of their mean size), and by at most 0.03."], "outcome": "The top is a saddle that was converged on DFT's forces, with a negative curvature along its mode. DFT relaxations from its two sides gave the structures before and after it. Those could stop at 0.05 eV/Å, so either may be a shelf and no true minimum.", "top_above_the_reactants_eV": {"rev-vdW-DF2": 0.02, "r²SCAN+rVV10": 0.04, "optB88-vdW": 0.02, "RPBE": 0.01, "range": "0.03 eV, of values near zero (0.02 eV without RPBE)"}, "reaction_energy_eV": {"rev-vdW-DF2": -0.23, "r²SCAN+rVV10": -0.21, "optB88-vdW": -0.26, "RPBE": -0.27, "range": "0.06 eV, 25% of their mean size (0.05 eV without RPBE)", "signs": "agree"}, "rates": {"about": "By transition-state theory, at kT/h over the highest in free energy of the top and the two sides, with no tunnelling, diffusion or count of equivalent paths. Where two fragments meet, a constant is per site, and is to be multiplied by both coverages. The adsorbate's atoms vibrate harmonically on a rigid slab, with imaginary modes and those under 50 cm⁻¹ raised to that, which understates the entropy of what is loosely bound.", "°C": [200, 300, 400], "forward": {"rev-vdW-DF2_zero_point_change_to_the_top_eV": 0.0, "rev-vdW-DF2_prefactor_over_the_top_at_300_°C_per_s": "1.7e+12", "log10_rate_constant_per_s": {"rev-vdW-DF2": [12.0, 12.0, 12.1], "r²SCAN+rVV10": [11.8, 11.9, 11.9], "optB88-vdW": [12.1, 12.1, 12.1], "RPBE": [12.1, 12.2, 12.2], "range": [0.3, 0.3, 0.3], "range_without_RPBE": [0.3, 0.2, 0.2]}}, "backward": {"rev-vdW-DF2_zero_point_change_to_the_top_eV": -0.04, "rev-vdW-DF2_prefactor_over_the_top_at_300_°C_per_s": "2.3e+12", "log10_rate_constant_per_s": {"rev-vdW-DF2": [10.0, 10.4, 10.8], "r²SCAN+rVV10": [10.1, 10.5, 10.8], "optB88-vdW": [9.8, 10.3, 10.6], "RPBE": [9.8, 10.3, 10.6], "range": [0.3, 0.2, 0.2], "range_without_RPBE": [0.3, 0.2, 0.2]}}}, "in_rev-vdW-DF2": {"apart": {"CuH*": "Cu to 3 Cu; H to 3 Cu", "Cu*": "Cu to 3 Cu", "H*": "H to 3 Cu"}, "along_the_path": {"before": {"eV_against_the_top_on_the_structures_mesh": -0.02, "parting_Cu1–H2_Å": 1.81, "bonded": "Cu to 3 Cu; H to 3 Cu"}, "top": {"eV_against_the_top_on_the_structures_mesh": 0.0, "parting_Cu1–H2_Å": 2.06, "bonded": "Cu to 4 Cu; H to 3 Cu"}, "after": {"eV_against_the_top_on_the_structures_mesh": -0.13, "parting_Cu1–H2_Å": 3.12, "bonded": "Cu to 3 Cu; H to 3 Cu"}}, "at_the_top": {"bonds_to_the_slab_Å": {"Cu1–Cu(s)": [2.33, 2.33, 2.7, 2.81], "H2–Cu(s)": [1.77, 1.79, 1.8]}, "bader_charge_e": -0.16, "bader_charges_e": {"Cu1": 0.09, "H2": -0.25}, "work_function_eV": {"clean": 5.02, "with_it": 4.67}, "d_band_centre_of_the_bonded_atoms_when_clean_eV": -2.44, "largest_move_of_a_slab_atom_Å": 0.13, "wavenumbers_cm-1": "42i 113 179 530 670 913", "structure_Å": "Cu1 0.00 0.00 1.82; H2 -1.84 -0.49 1.05; Cu(s) -0.64 -1.25 -0.04; Cu(s) -1.83 1.02 0.12; Cu(s) 1.90 -1.13 0.09; Cu(s) 0.75 1.12 -0.08; Cu(s) -3.17 -1.17 0.05"}}, "run_times": ["a search for a fragment's poses with the learned potential PET-MAD (66 atoms): 92 s on 16 vCPUs (AMD EPYC).", "a search for a step's saddles with the learned potential PET-MAD (66 atoms): 455 s on 16 vCPUs (AMD EPYC).", "rev-vdW-DF2 search for a saddle and its ends in our DFT code, with the learned potential PET-MAD choosing the steps (66 atoms): 752 s on 16 vCPUs (Intel Xeon).", "rev-vdW-DF2 relaxation of a slab in our DFT code (64 atoms): 33 s on 16 vCPUs (AMD EPYC).", "rev-vdW-DF2 single point on a slab in our DFT code, with a search for lower electronic states, 3 runs (64 to 66 atoms): 17 to 555 s each on 16 vCPUs (AMD EPYC, Intel Xeon).", "r²SCAN+rVV10 single point on a slab in our DFT code, with a search for lower electronic states, 2 runs (64 to 66 atoms): 232 to 277 s each on 16 vCPUs (Intel Xeon).", "optB88-vdW single point on a slab in our DFT code, with a search for lower electronic states, 2 runs (64 to 66 atoms): 35 to 64 s each on 16 vCPUs (AMD EPYC).", "RPBE single point on a slab in our DFT code, with a search for lower electronic states, 2 runs (64 to 66 atoms): 31 to 82 s each on 16 vCPUs (AMD EPYC, Intel Xeon).", "searches for saddles and their ends with a learned potential, and not DFT (66 atoms): 6 s on one shared H100.", "rev-vdW-DF2 force constants of an adsorbate by finite differences in our DFT code (66 atoms): 112 s on 16 vCPUs (AMD EPYC)."]}